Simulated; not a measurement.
{"formula": "C15H13ClN4O4", "space_group": "P-1", "property": "band gap", "method": {"name": "HSE06, without phonons or spin–orbit coupling, but for the values that name the coupling", "program": "dft", "known_error": ""}, "notes": ["Coordinates of k are in the reciprocal axes of the conventional cell."], "structure": {"cell": {"a": 8.569, "b": 9.212, "c": 10.414, "alpha": 70.7, "beta": 71.98, "gamma": 85.5}, "sites": [["C", "2i", 0.004, 0.4677, 0.1778], ["C", "2i", 0.0488, 0.6209, 0.1422], ["C", "2i", 0.0622, 0.3565, 0.2781], ["C", "2i", 0.1501, 0.6556, 0.2109], ["C", "2i", 0.1615, 0.4032, 0.3416], ["C", "2i", 0.2074, 0.8127, 0.1763], ["C", "2i", 0.253, 0.7945, 0.4088], ["C", "2i", 0.2939, 0.0544, 0.0512], ["C", "2i", 0.3227, 0.0162, 0.1836], ["C", "2i", 0.3403, 0.198, 0.9487], ["C", "2i", 0.4002, 0.1172, 0.2196], ["C", "2i", 0.4084, 0.6497, 0.5714], ["C", "2i", 0.4202, 0.2984, 0.9834], ["C", "2i", 0.4183, 0.7281, 0.4236], ["C", "2i", 0.4507, 0.2585, 0.1155], ["H", "2i", 0.0039, 0.7108, 0.0657], ["H", "2i", 0.0319, 0.2357, 0.3073], ["H", "2i", 0.0776, 0.5647, 0.8701], ["H", "2i", 0.1585, 0.7045, 0.4551], ["H", "2i", 0.2084, 0.3195, 0.4213], ["H", "2i", 0.195, 0.9113, 0.9668], ["H", "2i", 0.2162, 0.8831, 0.4594], ["H", "2i", 0.3155, 0.2292, 0.8474], ["H", "2i", 0.4228, 0.0874, 0.3218], ["H", "2i", 0.4594, 0.4103, 0.9048], ["H", "2i", 0.4544, 0.6448, 0.3661], ["H", "2i", 0.5149, 0.3391, 0.1384], ["H", "2i", 0.5133, 0.8188, 0.3802], ["O", "2i", 0.0531, 0.0178, 0.6206], ["O", "2i", 0.1404, 0.8812, 0.8219], ["O", "2i", 0.1787, 0.152, 0.7232], ["O", "2i", 0.3365, 0.9925, 0.5957], ["N", "2i", 0.2054, 0.5492, 0.3095], ["N", "2i", 0.2211, 0.9253, 0.052], ["N", "2i", 0.2651, 0.8664, 0.2588], ["N", "2i", 0.3996, 0.5838, 0.689], ["Cl", "2i", 0.1776, 0.0117, 0.6892]], "relaxed_in": "r²SCAN+rVV10", "starting_structure": "a measured one from the Crystallography Open Database"}, "values": {"band_gap_eV": 3.64, "gap_type": "indirect", "valence_top_at": "zone-boundary point k = (0, 0, 0.5)", "conduction_bottom_at": "zone-boundary point k = (0, 0.5, 0)", "least_direct_gap_eV": 3.7, "least_direct_gap_at": "zone-boundary point k = (0, 0, 0.5)", "band_gap_with_spin_orbit_eV": 3.64}, "ground_state": {"method": "r²SCAN+rVV10", "program": "dft", "energy_above_hull_meV_per_atom": 461, "band_gap_eV": 2.98, "magnetic_order": "none"}, "notes_on_the_results": {"notes": ["Spin–orbit coupling doesn't change the gap in r²SCAN on this structure, and so is taken not to change HSE06's.", "The remaining notes are on the crystal's structure and ground state.", "Its volume ends 7% smaller than in the measured structure from which it began. The calculation leaves out thermal and zero-point expansion."]}, "run_times": {"this_property": ["HSE06 single point with band energies (74 atoms, 12 k-points, bands at 4 k-points): 53 s on 32 vCPUs (Intel Xeon).", "r²SCAN single point, 2 runs (74 atoms): 12 s (12 k-points) and 31 s (60 k-points) on 16 vCPUs (Intel Xeon).", "r²SCAN single point with band energies, 2 runs (74 atoms, 12 k-points): 30 s (bands at 38 k-points) and 50 s (bands at 70 k-points) on 16 vCPUs (Intel Xeon).", "r²SCAN+SOC single point with band energies (74 atoms, 12 k-points, with a search for the band edges over many further k-points): 59 s on 16 vCPUs (Intel Xeon).", "Together these used 77 vCPU-minutes.", "Of these, the runs added for a study of the band edges with spin–orbit coupling (methods run: r²SCAN, r²SCAN+SOC) used 49 vCPU-minutes.", "A calculation may also rest on runs that weren't added for it."]}}